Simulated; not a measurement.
{"formula": "Rb3NpPu3Te8", "space_group": "R-3m", "property": "magnetic ordering temperature, exchange couplings and magnons", "method": {"name": "r²SCAN linear response, with a classical Monte Carlo", "program": "The DFT code and UppASD 6.0.2", "known_error": "Our tests had too few crystals with such spins to give its error."}, "notes": ["These values belong to the calculated collinear order, which may well not be the real one, and another order would have others.", "Because of the f moments of Np and Pu, none of the figures below is given as a value.", "The spins are turned slightly, with all the electrons free to relax, and the energy is mapped on E = −Σ J e·e over pairs of unit vectors, so a positive J favours parallel spins.", "The response is on a k-mesh of 24 points, with 312 empty bands and a smearing of 0.1 eV.", "The Curie–Weiss temperature is much rougher than an ordering temperature, and can have the wrong sign where couplings compete.", "An element's sites are numbered as they come in the structure.", "The remaining notes are on the crystal's structure and ground state.", "A partly filled 5f shell has several states in r²SCAN, and a calculation can end in one that is up to 0.1 eV per atom above the lowest, with another gap and another ranking of the magnetic orders.", "The ground state's moments on neptunium and plutonium are the spins alone, without the orbital moments that spin–orbit coupling brings. The real moments on neptunium and plutonium, and their order, may be quite different, or they may vanish.", "Spin–orbit coupling, which is left out, splits the 5f bands of neptunium and plutonium, and may change the band gap markedly.", "With moments on an open 5f shell, the gap in r²SCAN+rVV10 was typically one to two thirds of HSE06's in our tests, both without spin–orbit coupling, which may narrow them.", "r²SCAN+rVV10 can choose the wrong magnetic order, or give one to a crystal that really has none."], "caution": "Some of these results are doubtful; see the notes after them.", "values": {"neel_temperature_K": null}, "structure": {"cell": {"a": 9.094, "c": 25.488}, "sites": [["Rb", "9d", 0.5, 0, 0.5], ["Np", "3a", 0, 0, 0], ["Pu", "9e", 0.5, 0, 0], ["Te", "6c", 0, 0, 0.2655], ["Te", "18h", 0.163, 0.837, 0.0666]], "relaxed_in": "r²SCAN+rVV10", "starting_structure": "a calculated one from the Alexandria database"}, "ground_state": {"method": "r²SCAN+rVV10", "program": "dft", "energy_above_hull_meV_per_atom": 37, "magnetic_order": "antiferromagnetic"}, "notes_on_the_results": {"notes": ["In this calculation it is an insulator, with a gap of 0.44 eV. That is judged on a k-mesh, between whose points so narrow a gap may close. Its spins are Np 3.07 and Pu 4.97 μB, with what they induce around them. The moment on Te2 (0.10 μB) counts as induced, and not as a spin. Its k-mesh is coarser than usual, since the response on the usual one is too large for what a run is given here, so the couplings are less well converged. Spin–orbit coupling is left out, and the functional describes the f moments of Np and Pu badly, so what follows may be far from the truth.", "The chief couplings in meV, each with the first atom's number of such neighbours and how their spins lie: Np–Pu +7.21 (2 at 4.55 Å, parallel), +5.33 (4 at 4.55 Å, half opposed); Pu–Pu +5.11 (4 at 4.55 Å, 33% opposed); Np–Np −1.64 (2 at 9.09 Å, parallel), +0.06 (4 at 9.09 Å, opposed), −0.06 (4 at 9.99 Å, parallel), −0.02 (2 at 9.99 Å, opposed).", "All of one atom's couplings add up to: Np +11.5, Pu +12.7 meV. In such a sum each counts as positive where it favours this order. The model fades them out between 7 and 14 Å, and each sum is of the faded ones, though the chief couplings are given whole. Pairs that the crystal's symmetry relates have different couplings in this order, which no Heisenberg model on a rigid lattice would give. The couplings are therefore averaged, and then add up to: Np +12.9, Pu +11.0 meV. In the model, parallel spins lie 10 meV per spin below this order, with the structure held.", "Cooled in UppASD, the model ends in another collinear order, 10 meV per spin below this order. That gain is 64.3% of the cooled state's energy. In that state the Np–Pu pairs at 4.55 Å that are opposed in this order have a mean cosine of +1.00, and the Pu–Pu pairs at 4.55 Å that are opposed in this order have a mean cosine of +1.00. That is for the averaged couplings. With those that were calculated, a small turn lowers this order's energy markedly, so a canted state or another order may lie lower.", "In a classical Monte Carlo (UppASD) the cooled state orders at 59 K, against 124 K in mean field. That state isn't the collinear order that was calculated. Couplings from small turns may not hold so far from the calculated order, so they suggest only that turning some spins would lower it. In one direction its order has next to no stiffness, since its layers or chains are hardly coupled or since couplings cancel, and a lone layer or chain of such spins never quite orders. So the Monte Carlo's figure is only an estimate: the temperature at which the order spreads across the finite sample that was simulated, or across one of its layers. Whether and where the real crystal orders would depend on its anisotropy and on quantum fluctuations, which are left out. The Curie–Weiss temperature is +117 K for these classical spins.", "In our tests this response put near neighbours' couplings up to about 4 meV too far in favour of the order that it started from. With couplings as weak as these, that can decide whether the order is stable, and raise its temperature and its magnons' energies and speeds.", "With the same couplings, quantum spins that all had one S would have mean-field and Curie–Weiss temperatures (S + 1)/S times as large as these classical ones. But the model's moments differ in size, and if the real spins do too, no such factor holds."]}, "run_times": {"this_property": ["r²SCAN single point (30 atoms, 15 k-points, spin-polarised, light settings): 15 min on 16 vCPUs (Intel Xeon).", "r²SCAN single point with exchange couplings, out of memory (30 atoms, 100 k-points, spin-polarised): 20 s on 16 vCPUs (Intel Xeon).", "r²SCAN single point with exchange couplings, out of memory (30 atoms, 50 k-points, spin-polarised): 4 s on 32 vCPUs (Intel Xeon).", "r²SCAN single point with exchange couplings (30 atoms, 24 k-points, spin-polarised): 45 min on 32 vCPUs (Intel Xeon).", "UppASD, classical Heisenberg Monte Carlo temperature scan with the model's ground state (8 spins and 312 couplings per cell, supercells of some thousands of spins): 2.3 min on 16 vCPUs (AMD EPYC).", "Together these used 29 vCPU-hours."]}}